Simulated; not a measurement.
{"formula": "LaNi6Si4", "space_group": "P-6m2", "property": "plasma frequency and Fermi velocity", "method": {"name": "r²SCAN", "program": "The DFT code and BoltzTraP2 26.3.1", "known_error": "In our tests on 28 metals, its plasma frequencies missed the measured ones by 13% in the median and were mostly too high, most of all in the magnets Fe and FeSn, at 1.7 and 2.6 times the measured."}, "notes": ["BoltzTraP2 interpolated the bands from 792 irreducible k-points. The sums over the Fermi surface are at 300 K, without spin–orbit coupling. The plasma frequency is Drude's, unscreened. All electrons are taken to have one mean free path λ, which isn't calculated. Correlations that make electrons heavier are left out."], "values": {"plasma_frequency_eV": 3.58, "rms_fermi_velocity_1e5_m_per_s": 3.52, "resistivity_times_mean_free_path_1e-16_ohm_m2": 14.8, "lowest_plasma_frequency_eV": 3.16, "highest_plasma_frequency_eV": 4.31, "resistivity_times_mean_free_path_along_best_axis_1e-16_ohm_m2": 9.41, "resistivity_times_mean_free_path_along_worst_axis_1e-16_ohm_m2": 20.7}, "structure": {"cell": {"a": 6.617, "c": 3.769}, "sites": [["La", "1a", 0, 0, 0], ["Ni", "3j", 0.5354, 0.4646, 0], ["Ni", "3k", 0.207, 0.793, 0.5], ["Si", "1c", "1/3", "2/3", 0], ["Si", "3k", 0.7979, 0.2021, 0.5]], "relaxed_in": "r²SCAN", "starting_structure": "a calculated one from the Alexandria database"}, "ground_state": {"method": "r²SCAN", "program": "dft", "energy_above_hull_meV_per_atom": 49, "magnetic_order": "none"}, "notes_on_the_results": {"notes": ["The plasma frequency is 3.16 eV in the ab plane and 4.31 along c, with a root mean square of 3.58. On their own k-mesh, these sums have 0.51 states per eV and atom at the Fermi level.", "The resistivity times λ is 20.7 × 10⁻¹⁶ Ω m² in the ab plane and 9.41 along c, with a harmonic mean of 14.8."]}, "run_times": {"this_property": ["r²SCAN single point with band energies (11 atoms, 396 k-points, bands at 56 k-points): 27 s on 4 vCPUs (AMD EPYC).", "r²SCAN single point with band energies, 6 runs (11 atoms, 396 k-points): from 11 s (bands at 126 k-points) to 36 s (bands at 792 k-points) on 16 vCPUs (AMD EPYC), summing to 2.1 min.", "BoltzTraP2, band interpolation and Boltzmann transport, 4 runs (11 atoms, 7 bands): from 5 s (126 irreducible k-points) to 13 s (792 irreducible k-points) on 4 vCPUs (AMD EPYC), summing to 33 s.", "Together these used 38 vCPU-minutes."]}}